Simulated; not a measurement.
{"formula": "ZrSb", "space_group": "P2_13", "property": "surface energy and work function", "of": {"face": "(1 1 1)", "terminations": ["half a plane of Sb, with Zr at 0.32 Å beneath it as cut", "half a plane of Sb, with 3 Zr at 1.08 Å beneath it as cut"]}, "method": {"name": "r²SCAN on a slab", "program": "dft", "known_error": "In our r²SCAN tests, work functions were 0.2 eV too low on average and up to 0.7 (37 faces of 16 crystals), and five elements' mean surface energies within 21% of measurement; compounds' are untested."}, "notes": ["The surface stress is rough: in our test on one face of a metal, it went from 0.8 to 1.9 N/m with the mesh and the thickness.", "The cut leaves half of one plane on each side, and a face that ends in a whole plane can have very different values.", "The cut breaks 22.4 Zr–Sb (2.96 to 3.13 Å) and 10.8 Zr–Zr (3.49 Å) bonds per nm², for the two new faces together.", "The slab's two sides differ, so its energy and stress are their means, and any pair of numbers is in the order of the terminations.", "The slab is bare and stoichiometric. A learned potential (PET-OMat) chose its cut and starting positions, from which r²SCAN relaxed it, with its middle held. A reconstruction may have been missed, and no other thickness was tried.", "The values leave out spin–orbit coupling.", "The remaining notes are on the crystal's structure and ground state.", "A real form can lie above another if it is made at high pressure or temperature. DFT can also misrank two forms, as r²SCAN puts rutile above anatase, and hcp Co above bcc."], "structure": {"cell": {"a": 5.674}, "sites": [["Zr", "4a", 0.1064, 0.1064, 0.1064], ["Sb", "4a", 0.4073, 0.4073, 0.4073]], "relaxed_in": "r²SCAN", "starting_structure": "a calculated one from the Materials Project", "slab": {"atoms": 64, "thickness_A": 13.1, "surface_cell": {"a": 8.02, "b": 13.9, "gamma": 90.0}}}, "values": {"mean_surface_energy_J_per_m2": 1.32, "work_function_eV": [3.99, 3.8], "mean_tensile_surface_stress_averaged_over_directions_N_per_m": 0.9, "outer_atoms_move_out_from_slab_middle_A": [{"Sb": -0.12}, {"Sb": 0.07}]}, "ground_state": {"method": "r²SCAN", "program": "dft", "energy_above_hull_meV_per_atom": 9, "magnetic_order": "none"}, "notes_on_the_results": {"notes": ["Another cut of this face gives 1.29 J/m², as the mean of its two sides.", "The remaining notes are on the crystal's structure and ground state.", "The crystal lies 9 meV per atom above another structure of this formula, one from the Materials Project in space group Cmcm."]}, "run_times": {"this_property": ["The learned potential PET-OMat, first guess at the structure, which DFT may not use (8 atoms): 11 s on 4 vCPUs (AMD EPYC).", "The learned potential PET-OMat, screening and relaxations of candidate slabs, 3 runs (at most 112 atoms): from 36 s (1 face) to 2.7 min (8 faces) on 16 vCPUs (AMD EPYC), summing to 4.4 min.", "r²SCAN relaxation in a fixed cell, 3 runs (cell with vacuum): from 43 s (24 atoms, 35 k-points, 5 steps) to 4.8 min (64 atoms, 15 k-points, 7 steps) on 16 vCPUs (AMD EPYC), summing to 6.4 min.", "r²SCAN relaxation in a fixed cell (32 atoms, 25 k-points, cell with vacuum, 5 steps): 68 s on 4 vCPUs (AMD EPYC 9R45).", "r²SCAN single point, 5 runs: from 36 s (32 atoms, 49 k-points, cell with vacuum) to 2.8 min (64 atoms, 28 k-points, cell with vacuum) on 16 vCPUs, summing to 6.3 min.", "r²SCAN single point, 3 runs (8 atoms): from 59 s (1,200 k-points) to 1.8 min (980 k-points) on 4 vCPUs, summing to 4.4 min.", "Together these used 4.9 vCPU-hours.", "These runs were for 4 cuts of its faces together."]}}